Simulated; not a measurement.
{"formula": "Nb6FeNi", "space_group": "Pm-3", "property": "plasma frequency and Fermi velocity", "method": {"name": "r²SCAN", "program": "The DFT code and BoltzTraP2 26.3.1", "known_error": "In our tests on 28 metals, its plasma frequencies missed the measured ones by 13% in the median and were mostly too high, most of all in the magnets Fe and FeSn, at 1.7 and 2.6 times the measured."}, "notes": ["BoltzTraP2 interpolated the bands from 833 irreducible k-points. The sums over the Fermi surface are at 300 K, without spin–orbit coupling. The plasma frequency is Drude's, unscreened. All electrons are taken to have one mean free path λ, which isn't calculated. Correlations that make electrons heavier are left out.", "These are the figures of the magnetic order that is given, and can change much with that order.", "The remaining notes are on the crystal's structure and ground state.", "r²SCAN puts the magnetic metals Cr, Fe and Co too low in energy beside many of their compounds, so one that has been made can seem unstable, most of all where that element is among its competing phases.", "r²SCAN can give a metal moments that are too large, or that the real one lacks, and can choose the wrong order."], "values": {"plasma_frequency_eV": 2.47, "rms_fermi_velocity_1e5_m_per_s": 2.02, "resistivity_times_mean_free_path_1e-16_ohm_m2": 18.0}, "structure": {"cell": {"a": 5.088}, "sites": [["Nb", "6f", 0.2491, 0, 0.5], ["Fe", "1a", 0, 0, 0], ["Ni", "1b", 0.5, 0.5, 0.5]], "relaxed_in": "r²SCAN", "starting_structure": "a guess, made by putting other elements into another crystal's structure, and relaxing or resizing it with learned potentials"}, "ground_state": {"method": "r²SCAN", "program": "dft", "energy_above_hull_meV_per_atom": 56, "magnetic_order": "antiferromagnetic"}, "notes_on_the_results": {"notes": ["On their own k-mesh, these sums have 0.95 states per eV and atom at the Fermi level."]}, "run_times": {"this_property": ["r²SCAN single point with band energies, 11 runs (16 atoms, 7×7×7 k-mesh, spin-polarised): from 18 s (bands at 24 k-points) to 96 s (bands at 320 k-points) on 16 vCPUs (AMD EPYC), summing to 9.6 min.", "BoltzTraP2, band interpolation and Boltzmann transport, 5 runs (16 atoms, 22 bands): from 6 s (45 irreducible k-points) to 13 s (833 irreducible k-points) on 4 vCPUs (AMD EPYC), summing to 39 s.", "Together these used 2.6 vCPU-hours."]}}